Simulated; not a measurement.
{"formula": "ScRu2SiC", "space_group": "Cmcm", "property": "Mössbauer parameters", "of": {"nucleus": "99Ru"}, "method": {"name": "r²SCAN", "program": "dft", "known_error": "In our tests its isomer shifts missed 11 measured ones by 0.06 mm/s on average, of a range of 1.9."}, "notes": ["The parameters are for atoms at rest. Velocities are for the γ ray of 89.4 keV. The coupling is eQVzz, for the excited level's tabulated quadrupole moment Q of +231 mb (Stone, IAEA, INDC(NDS)-0833, 2021).", "The isomer shift is against Ru metal, from the density at the nucleus by a straight line that is fitted to the measured shifts of 11 sites. Four of those are complex ions, which we calculated in salts of our own choice. We haven't compared this nucleus's calculated couplings with measured ones."], "caution": "The crystal's structure or ground state is in some doubt; see the notes after the results.", "structure": {"cell": {"a": 3.616, "b": 11.155, "c": 6.994}, "sites": [["Sc", "4c", 0, 0.4579, 0.25], ["Ru", "8f", 0, 0.1615, 0.0532], ["Si", "4c", 0, 0.7344, 0.25], ["C", "4a", 0, 0, 0]], "relaxed_in": "r²SCAN", "starting_structure": "a calculated one from the Alexandria database"}, "values": {"sites": {"Ru": {"isomer_shift_mm_per_s": -0.1, "quadrupole_coupling_mm_per_s": -0.69, "Vzz_1e21_V_per_m2": -8.94, "asymmetry": 0.42, "Vzz_axis": "at 76° to its shortest bond (to C)"}}}, "ground_state": {"method": "r²SCAN", "program": "dft", "energy_above_hull_meV_per_atom": 49, "magnetic_order": "none"}, "notes_on_the_results": {"notes": ["By Löwdin's projections, Ru's d orbitals hold 7.34 electrons, and dxy + dx²−y² − (dxz + dyz)/2 − dz² is −0.17, with z along the axis of Vzz. These counts move charge from anions to cations, so they compare only between sites with like neighbours, and to about 0.03 electron. A positive imbalance makes Vzz more positive, but uneven p orbitals, which aren't counted, often outweigh it.", "The remaining notes are on the crystal's structure and ground state.", "Started from a learned potential's guess instead, DFT relaxes the crystal into another form, with space group Cmcm and 13.52 Å³ per atom, which is 17 meV per atom lower, and which the energy above the hull doesn't count."]}, "run_times": {"this_property": ["r²SCAN single point with electric field gradients, 2 runs (10 atoms): 10 s (1,344 k-points) and 18 s (3,024 k-points) on 16 vCPUs (AMD EPYC).", "r²SCAN single point (10 atoms, 750 k-points): 36 s on 4 vCPUs (Intel Xeon).", "Together these used 9.9 vCPU-minutes."]}}